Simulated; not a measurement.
{"formula": "Ba2Pt6GaP", "space_group": "R-3m", "property": "orbital make-up of the electronic states", "method": {"name": "r²SCAN, with Löwdin's projections of the states", "program": "our DFT code", "known_error": "In our tests on 61 crystals, our DFT code and VASP agreed within 0.05 eV on a centre and 1 point on a share nine times in ten, but another choice of orbitals often changes a share by 10 to 60% of itself, and typically moves a centre by 0.1 eV, or by 0.3 for an early metal's d and 0.7 for a metal's p."}, "notes": ["Our DFT code projects the states on free atoms' orbitals, made orthogonal by Löwdin's method, and our own script averages over energy, so counts and shares are approximate.", "A shell's centre is the mean energy of the middle 80% of its filled states, over all its element's atoms, and its marks are the means around their 10% and 90% points. Its count includes its share of the bonds, so a formally empty shell has one too.", "Energies are from the Fermi level, and states are counted down to −12 eV, or −17 for Ba 5p, Ga 4s, Ga 4p and P 3p. A shell may have gaps between its marks, so its centre is a mean and needn't be a level. Weight in a distant band can pull a mark far out, and the centre too.", "Densities of states are of both spins, and are converged to about 5%, except beside narrow peaks and in dips. Those at the Fermi level are averaged over about 0.1 eV, so beside a steep edge they take in its tail.", "The rest of the states lies in shells that aren't named, such as most elements' outer s, or in no orbital, as between the atoms. Most metals' empty p shells aren't projected on, so their neighbours' counts and shares take in part of that weight.", "The empty d shell of Ba is projected on for the shares, and not for the counts.", "The d shell of Ba is wide enough to take in part of the neighbours' states, so its weight at the Fermi level can be too high.", "These states are calculated without spin–orbit coupling, which would split Ba 5p and Pt 5d."], "structure": {"cell": {"a": 6.523, "c": 17.174}, "sites": [["Ba", "6c", 0, 0, 0.2896], ["Pt", "18h", 0.139, 0.861, 0.1164], ["Ga", "3a", 0, 0, 0], ["P", "3b", 0, 0, 0.5]], "relaxed_in": "r²SCAN", "starting_structure": "a calculated one from the Alexandria database"}, "values": {"filled_shells": {"Ba 5p": {"electrons_per_atom": 6.0, "centre_eV": -13.38, "lower_mark_eV": -13.6, "upper_mark_eV": -12.7}, "Pt 5d": {"electrons_per_atom": 9.1, "centre_eV": -3.06, "lower_mark_eV": -5.2, "upper_mark_eV": -1.3}, "Ga 4s": {"electrons_per_atom": 1.2, "centre_eV": -7.42, "lower_mark_eV": -8.8, "upper_mark_eV": -3.9}, "Ga 4p": {"electrons_per_atom": 2.5, "centre_eV": -3.36, "lower_mark_eV": -6.7, "upper_mark_eV": -1.0}, "P 3p": {"electrons_per_atom": 3.7, "centre_eV": -5.21, "lower_mark_eV": -7.8, "upper_mark_eV": -1.0}}, "states_at_the_fermi_level_per_eV_per_atom": 0.39, "mean_states_per_eV_per_atom_in_ranges_from_the_fermi_level": {"−1.5 to 0 eV": 0.58, "−0.3 to 0 eV": 0.57, "0 to 0.3 eV": 0.2, "0 to 1.5 eV": 0.36}, "shares_at_the_fermi_level_percent": {"Pt 5d": 66, "Ba 5d": 9, "P 3p": 8, "Ga 4p": 4, "the rest": 14}, "states_at_the_fermi_level_per_eV_per_atom_of_its_element": {"Ba 5d": 0.17, "Pt 5d": 0.42, "Ga 4s": 0.004, "Ga 4p": 0.14, "P 3p": 0.32}}, "ground_state": {"method": "r²SCAN", "program": "our DFT code", "energy_above_hull_meV_per_atom": 19, "magnetic_order": "none"}, "notes_on_the_results": {"notes": ["Within 1.5 eV of the Fermi level the density of states, per eV and atom and averaged over about 0.1 eV, is highest (1.43) at the lower end of that range. Within 1.5 eV of the Fermi level it is lowest (0.19) at +0.15 eV."]}, "run_times": {"this_property": ["Our DFT code, r²SCAN single point with density of states, 2 runs (10 atoms, 7×7×7 k-mesh, 12×12×12 k-mesh for the density of states): 26 s each on 16 vCPUs (AMD EPYC).", "Of these, the runs added for the analysis of the shells (methods run: r²SCAN) used 6.9 vCPU-minutes.", "Of these, the runs added for the analysis of the Fermi level (methods run: r²SCAN) used 6.9 vCPU-minutes.", "A calculation may also rest on runs that weren't added for it."]}}